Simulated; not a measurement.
{"formula": "NaInPu2Cl8", "space_group": "P2/m", "property": "relaxed structure and formation energy", "method": {"name": "r²SCAN+rVV10", "program": "dft", "known_error": "On compounds of Pa to Cm in our tests, with or without rVV10, it missed over 50 measured formation enthalpies by 0.07 to 0.08 eV per atom and 147 volumes by 2.2% on average."}, "notes": ["The values with spin–orbit coupling rest on a further run, with no atom moved and the spins started along c. All the others leave it out. With Pa to Cm we haven't tested the coupling's effect on the formation energy against measurement, and it can differ much between functionals and between programs.", "The hull is built from a list of measured and predicted phases of these elements, in the same method. Most of those were relaxed by a learned potential and then loosely by DFT, which in a few left the potential's cell as it was.", "In our tests the cohesive energies of Th to Cm missed by up to 1 eV per atom.", "The density takes Pu's mass number as 244.", "A label such as Cl1 counts that element's sites, in the structure's order.", "The formation energy is relative to bcc Na, fcc In, distorted δ-Pu (not its usual form, antiferromagnetic in r²SCAN+rVV10, unlike the real metal) and Cl₂ molecules.", "Our list of phases has no other structure of this formula, so none was compared.", "A partly filled 5f shell has several states in r²SCAN, and a calculation can end in one that is up to 0.1 eV per atom above the lowest, with another gap and another ranking of the magnetic orders.", "The moments on plutonium are the spins alone, without the orbital moment, which opposes the spin and is usually as large or larger. The real moments on plutonium, and their order, may be quite different, or they may vanish. With five 5f electrons plutonium's real moment is about 1 μB at most, and with six it is zero, so a larger spin here doesn't mean a larger real moment.", "Plutonium has no stable isotope, so this crystal is radioactive.", "With spin–orbit coupling a gap in r²SCAN+rVV10 is usually too narrow, so it needn't be nearer the real one than the gap without.", "r²SCAN+rVV10 can choose the wrong magnetic order, or give one to a crystal that really has none."], "structure": {"cell": {"a": 6.649, "b": 8.628, "c": 6.302, "beta": 93.96}, "sites": [["Na", "1a", 0, 0, 0], ["In", "1b", 0, 0.5, 0], ["Pu", "2l", 0.5, 0.2446, 0.5], ["Cl", "2m", 0.2714, 0, 0.6377], ["Cl", "2n", 0.274, 0.5, 0.6114], ["Cl", "4o", 0.2658, 0.2276, 0.1405]], "relaxed_in": "r²SCAN+rVV10", "before_relaxation": {"source": "a calculated one from the Alexandria database", "space_group": "P2/m", "cell": {"a": 6.718, "b": 8.53, "c": 6.896, "beta": 93.7}, "sites": [["Na", "1a", 0, 0, 0], ["In", "1b", 0, 0.5, 0], ["Pu", "2l", 0.5, 0.2454, 0.5], ["Cl", "2m", 0.292, 0, 0.6539], ["Cl", "2n", 0.295, 0.5, 0.6407], ["Cl", "4o", 0.2441, 0.231, 0.1872]]}}, "values": {"formation_energy_eV_per_atom": -2.115, "energy_above_hull_meV_per_atom": 90, "cohesive_energy_eV_per_atom": 3.92, "band_gap_eV": 1.07, "gap_is_direct": false, "least_direct_gap_eV": 1.09, "density_g_per_cm3": 4.19, "volume_Å3_per_atom": 30.05, "magnetic_order": "antiferromagnetic", "kind_of_order_is_decided_in_this_method": true, "net_moment_μB_per_formula_unit": 0.0, "formation_energy_with_spin_orbit_eV_per_atom": -2.094, "band_gap_with_spin_orbit_eV": 0.91, "dimensions_of_bonding": 3, "is_polar": false, "nearest_neighbours_Å": {"Pu–Cl": 2.66, "Na–Cl": 2.75, "In–Cl": 3.04}, "neighbours": {"Na": "6 Cl (4 at 2.75 and 2 at 3.01 Å) [NaCl₆ octahedron, angles 81 to 99°]", "In": "6 Cl (4 at 3.04 and 2 at 3.15 Å) [InCl₆ octahedron, angles 79 to 101°]", "Pu": "6 Cl (2 at 2.66, 2 at 2.77 and 2 at 2.78 Å) [PuCl₆ octahedron, angles 75 to 102°]", "Cl1": "2 Pu at 2.77 Å and 1 Na at 3.01 Å", "Cl2": "2 Pu at 2.78 Å (105° apart) and 1 In at 3.15 Å", "Cl3": "1 Pu at 2.66 Å, 1 Na at 2.75 Å and 1 In at 3.04 Å"}, "lowest_mixture_of_other_formulas": [{"formula": "PuCl3", "space_group": "P6_3/m", "share_of_atoms": 0.5, "formation_energy_eV_per_atom": -2.514, "structure_is_from": "the Materials Project"}, {"formula": "In2PuCl5", "space_group": "Pnma", "share_of_atoms": 0.333, "formation_energy_eV_per_atom": -1.768, "structure_is_from": "Alexandria"}, {"formula": "NaCl", "space_group": "Fm-3m", "share_of_atoms": 0.167, "formation_energy_eV_per_atom": -2.147, "structure_is_from": "the Materials Project"}], "energy_above_that_mixture_meV_per_atom": 90}, "notes_on_the_results": {"notes": ["DFT reaches this structure both by itself and after a learned potential has taken the relaxation's first steps. No distortion of lower symmetry was looked for, except any that an order of spins or orbitals brings, so the crystal may be unstable against one.", "Through its 6 Cl, Na shares edges with 2 In, and corners with 8 Pu. Through its 6 Cl, In shares edges with 2 Na, and corners with 8 Pu. Through its 6 Cl, Pu shares edges with 2 Pu, and corners with 4 Na and 4 In.", "The band gap is indirect, from a point near k = (0.26, 0.5, −0.17) to the zone-boundary point k = (0.5, 0, −0.5). The least direct gap lies at the zone-boundary point k = (0.5, 0, 0). r²SCAN puts the filled 5f levels of plutonium too high and the empty ones too low, so the real gap may be much wider than r²SCAN's, as it was by 1.5 to 2 eV in our tests of three dioxides. Here k is in the reciprocal axes of the conventional cell."]}, "run_times": {"relaxation_and_ground_state": ["The learned potential PET-OMat, first guess at the structure, which DFT may not use (12 atoms): 10 s on 4 vCPUs (Intel Xeon).", "r²SCAN+rVV10 single point, 2 runs (12 atoms, 36 k-points, spin-polarised): 2.1 to 2.5 min each on 4 vCPUs (Intel Xeon).", "r²SCAN+rVV10 single point, 31 runs (spin-polarised): from 13 s (12 atoms, 72 k-points, light settings) to 2.0 min (24 atoms, 30 k-points, light settings) on 16 vCPUs, summing to 23 min.", "r²SCAN+rVV10 relaxation, 6 runs (12 atoms, spin-polarised): from 17 s (36 k-points, 2 steps) to 7.7 min (60 k-points, 19 steps) on 16 vCPUs, summing to 17 min.", "r²SCAN+rVV10 single point with band energies, 4 runs (12 atoms, spin-polarised): from 52 s (24 k-points, bands at 13 k-points) to 2.3 min (108 k-points, bands at 89 k-points) on 16 vCPUs (Intel Xeon), summing to 7.2 min.", "r²SCAN+rVV10+SOC single point with band energies, 2 runs (12 atoms, 24 k-points): 91 s (bands at 13 k-points) and 16 min (with a search for the band edges over many further k-points) on 16 vCPUs.", "Together these used 18 vCPU-hours."]}}